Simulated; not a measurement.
{"formula": "K3B6O10Br", "space_group": "R3m", "property": "spontaneous polarisation and its reversal", "method": {"name": "r²SCAN, by the Berry phase along a path from a relaxed non-polar structure, at 0 K", "program": "The DFT code, with our own scripts for that structure, the path, the branch and the barrier", "known_error": "The error of these figures isn't known, since our tests against measurement counted no such run."}, "notes": ["Of three far references that were found, DFT was given only the two that a learned potential, PET-OMat, chose after relaxing each itself. No value here is the potential's.", "References were sought only in the crystal's primitive cell. An antipolar order that needs a larger cell wasn't tried, and could lie far lower, even below the crystal.", "The search can miss a real ferroelectric, as in our tests it did NaNO₂, which reverses by turning its groups.", "The remaining notes are on the crystal's structure and ground state.", "The gap in r²SCAN is typically 20 to 30% too narrow, by our tests."], "caution": "Some of these results are doubtful; see the notes after them.", "structure": {"cell": {"a": 10.114, "c": 8.859}, "sites": [["K", "9b", 0.1527, 0.8473, 0], ["B", "9b", 0.1501, 0.8499, 0.5538], ["B", "9b", 0.2461, 0.7539, 0.3359], ["O", "3a", 0, 0, 0.6624], ["O", "9b", 0.2222, 0.7778, 0.4928], ["O", "18c", 0.1002, 0.4328, 0.2572], ["Br", "3a", 0, 0, 0.2205]], "relaxed_in": "r²SCAN", "starting_structure": "a measured one from the Crystallography Open Database"}, "values": {"spontaneous_polarisation_μC_per_cm2": null, "switching_barrier_upper_bound_meV_per_atom": null, "polar_well_depth_upper_bound_meV_per_atom": null, "ideal_switching_field_upper_bound_MV_per_cm": null}, "ground_state": {"method": "r²SCAN", "program": "dft", "energy_above_hull_meV_per_atom": 0, "magnetic_order": "none"}, "notes_on_the_results": {"notes": ["This run failed a check, so its figures are only in these notes, as calculated, and aren't given as values. The route that was found is so long and so high that it says little of the crystal's own polarisation.", "The polarisation came out as 29.7 μC/cm², along −c. The polarisation is the change from the reference, a non-polar structure halfway to the reversed crystal, on the one branch that the Berry phase follows over 10 points of a path from there to the crystal, which are interpolated and not relaxed. It is the charge that this route carries, and one that moves other atoms, or turns whole molecules, can give another size or the opposite sign.", "Relaxed with its symmetry held, the reference has space group R32, and came out 270 meV per atom above the crystal.", "With its own axes and origin, it has a = 10.285 Å and c = 10.581 Å, with K at 9d (0.5097, 0, 0), B at 9d (0.855, 0, 0), B at 9e (0.478, 0, 0.5), O at 3a (0, 0, 0), O at 9e (0.3536, 0, 0.5), O at 18f (0.0557, 0.8224, 0.9002) and Br at 3b (0, 0, 0.5).", "From the reference to the crystal, the crystal's sites move along the polarisation by K +0.46, B1 −0.02, B2 +0.44, O1 +0.50, O2 −0.07, O3 −0.05 and Br −0.02 Å, measured from the mean of the O atoms. The largest shift in any direction is 0.99 Å, of O.", "Barrier to reversal: 270 meV per atom, since the reference is the top of the path. Another route could be easier.", "Ideal switching field: 298 MV/cm, from the path's steepest slope of the energy against the polarisation, with the whole crystal turning over at once. Real crystals switch at far lower fields, by moving the walls between domains, if they don't break down first.", "The path has a gap at every point that was calculated, and the reference's is 4.66 eV.", "Another reference, in space group C2/m, lies 483 meV per atom above the crystal. Its unrelaxed path's barrier is 483 meV per atom. By that route the polarisation would be 15.5 μC/cm² along +c, since other atoms end in other places, and so more or less charge is carried across the crystal.", "The search found only far references, which take a large shear, or a shift of over 1.2 Å for some atom or 0.56 Å as a root mean square. A real crystal may well not switch by so long a route."]}, "run_times": {"this_property": ["The learned potential PET-OMat, screening of polarisation-switching paths (20 atoms, 3 paths): 28 s on 4 vCPUs (AMD EPYC).", "r²SCAN relaxation, 4 runs (20 atoms): from 5 s (45 k-points, 2 steps) to 15 s (54 k-points, 11 steps) on 16 vCPUs (AMD EPYC), summing to 36 s.", "r²SCAN single point (20 atoms, 128 k-points): 19 s on 4 vCPUs (AMD EPYC).", "r²SCAN single point (20 atoms, 144 k-points): 8 s on 16 vCPUs (AMD EPYC).", "r²SCAN single point with band energies, 2 runs (20 atoms): 8 s (54 k-points, bands at 28 k-points) and 10 s (45 k-points, bands at 106 k-points) on 16 vCPUs (AMD EPYC).", "r²SCAN single point with band energies, 3 runs (20 atoms): from 10 s (54 k-points, bands at 3 k-points) to 17 s (45 k-points, bands at 15 k-points) on 4 vCPUs (AMD EPYC), summing to 38 s.", "r²SCAN single point with Berry-phase polarisation, 20 runs (20 atoms, 4×4×4 k-mesh): 15 to 25 s each on 4 vCPUs (AMD EPYC), summing to 6.6 min.", "Together these used 49 vCPU-minutes."]}}